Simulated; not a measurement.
{"series": "Ions by the loss of X from Sn(NMe2)2X, in the gas", "what_changes": "the ligand X", "about": "These values are gathered from the members' own records, and the series may have further members that aren't given here. A pair of members is compared in the methods that have both. The methods disagree on it if two put it in opposite orders, each by more than any stated margin, and it's otherwise too close to tell if one is within that margin. Signs are counted likewise. A percentage is null where the mean size is within the margin. Agreement between methods doesn't show that they're right.", "quantities": [{"quantity": "the threshold at 0 K of dissociative attachment, with the electron on what is lost, in eV", "methods_and_checks": ["A threshold is the least energy that an electron has to bring for the parts at rest, with no barrier or resonance calculated, and a negative one means that the step gives out energy. Single points in PySCF, in a triple-zeta basis with diffuse functions (quadruple zeta for CCSD(T)), on ωB97X-D3(BJ) structures, with a shared spin–orbit shift and, unless the value is vertical, zero-point energy. A member may never have been made. Each ion has the lowest form that any start reached. Other isomers weren't searched for, and may lie lower. Thresholds of attachment aren't checked against measurements."], "members": [{"member": "e⁻ + SnH(NMe2)2 → Sn(NMe2)2 + H⁻ (X = H)", "ωB97M-V": 0.41, "PBE0-D3(BJ)": 0.61, "r²SCAN-D4": 0.62, "B2GP-PLYP-D3(BJ)": 0.52, "CCSD(T)": 0.39}, {"member": "e⁻ + SnMe(NMe2)2 → Sn(NMe2)2 + CH3⁻ (X = Me)", "ωB97M-V": 0.9, "PBE0-D3(BJ)": 1.06, "r²SCAN-D4": 1.05, "B2GP-PLYP-D3(BJ)": 0.87}, {"member": "e⁻ + Sn(iPr)(NMe2)2 → Sn(NMe2)2 + iPr⁻ (X = iPr, isopropyl)", "ωB97M-V": 0.94, "PBE0-D3(BJ)": 1.05, "r²SCAN-D4": 1.0, "B2GP-PLYP-D3(BJ)": 0.93}, {"member": "e⁻ + Sn(tBu)(NMe2)2 → Sn(NMe2)2 + tBu⁻ (X = tBu, tert-butyl)", "ωB97M-V": 0.72, "PBE0-D3(BJ)": 0.78, "r²SCAN-D4": 0.7, "B2GP-PLYP-D3(BJ)": 0.68}, {"member": "e⁻ + SnCl(NMe2)2 → Sn(NMe2)2 + Cl⁻ (X = Cl)", "ωB97M-V": -1.32, "PBE0-D3(BJ)": -1.12, "r²SCAN-D4": -1.02, "B2GP-PLYP-D3(BJ)": -1.31}, {"member": "e⁻ + Sn(NMe2)3 → Sn(NMe2)2 + NMe2⁻ (X = NMe2, dimethylamido)", "ωB97M-V": 0.31, "PBE0-D3(BJ)": 0.41, "r²SCAN-D4": 0.42, "B2GP-PLYP-D3(BJ)": 0.32}], "agreement": {"margin": 0.05, "all methods": {"on_each_member's_sign": {"agree": 6, "disagree": 0}, "on_each_pair's_order": {"agree": 14, "disagree": 0, "too_close_to_tell": 1}}, "PBE0-D3(BJ) against ωB97M-V": {"on_each_member's_sign": {"agree": 6, "disagree": 0}, "on_each_pair's_order": {"agree": 14, "disagree": 0, "too_close_to_tell": 1}, "mean_difference": 0.138, "mean_absolute_difference_as_percent_of_the_mean_size": 18.0, "mean_absolute_difference_in_changes_between_members_as_percent_of_their_mean_size": 7.8}, "r²SCAN-D4 against ωB97M-V": {"on_each_member's_sign": {"agree": 6, "disagree": 0}, "on_each_pair's_order": {"agree": 14, "disagree": 0, "too_close_to_tell": 1}, "mean_difference": 0.135, "mean_absolute_difference_as_percent_of_the_mean_size": 18.5, "mean_absolute_difference_in_changes_between_members_as_percent_of_their_mean_size": 15.6}, "B2GP-PLYP-D3(BJ) against ωB97M-V": {"on_each_member's_sign": {"agree": 6, "disagree": 0}, "on_each_pair's_order": {"agree": 14, "disagree": 0, "too_close_to_tell": 1}, "mean_difference": 0.00833, "mean_absolute_difference_as_percent_of_the_mean_size": 4.6, "mean_absolute_difference_in_changes_between_members_as_percent_of_their_mean_size": 6.7}}}, {"quantity": "the threshold at 0 K of dissociative ionisation, in eV", "methods_and_checks": ["A threshold is the least energy that an electron has to bring for the parts at rest, with no barrier or resonance calculated, and a negative one means that the step gives out energy. Single points in PySCF, in a triple-zeta basis with diffuse functions (quadruple zeta for CCSD(T)), on ωB97X-D3(BJ) structures, with a shared spin–orbit shift and, unless the value is vertical, zero-point energy. A member may never have been made. Each ion has the lowest form that any start reached. Other isomers weren't searched for, and may lie lower. The check that follows covers only the members that are marked as within it. On 16 measured thresholds of dissociative ionisation (of halomethanes, three hydrides and three carbonyls), ωB97M-V is off by a mean of 0.25 eV (2.1%), which passes the limit of 3% that was set beforehand, as do its trends."], "members": [{"member": "e⁻ + SnH(NMe2)2 → Sn(NMe2)2⁺ + H + 2 e⁻ (X = H)", "ωB97M-V": 8.29, "PBE0-D3(BJ)": 8.15, "r²SCAN-D4": 8.19, "B2GP-PLYP-D3(BJ)": 8.09, "CCSD(T)": 8.28}, {"member": "e⁻ + SnMe(NMe2)2 → Sn(NMe2)2⁺ + CH3 + 2 e⁻ (X = Me)", "ωB97M-V": 8.07, "PBE0-D3(BJ)": 7.95, "r²SCAN-D4": 7.81, "B2GP-PLYP-D3(BJ)": 7.89}, {"member": "e⁻ + Sn(iPr)(NMe2)2 → Sn(NMe2)2⁺ + iPr + 2 e⁻ (X = iPr, isopropyl)", "ωB97M-V": 7.77, "PBE0-D3(BJ)": 7.6, "r²SCAN-D4": 7.47, "B2GP-PLYP-D3(BJ)": 7.65}, {"member": "e⁻ + Sn(tBu)(NMe2)2 → Sn(NMe2)2⁺ + tBu + 2 e⁻ (X = tBu, tert-butyl)", "ωB97M-V": 7.7, "PBE0-D3(BJ)": 7.5, "r²SCAN-D4": 7.37, "B2GP-PLYP-D3(BJ)": 7.6}, {"member": "e⁻ + SnCl(NMe2)2 → Sn(NMe2)2⁺ + Cl + 2 e⁻ (X = Cl)", "ωB97M-V": 9.38, "PBE0-D3(BJ)": 9.36, "r²SCAN-D4": 9.44, "B2GP-PLYP-D3(BJ)": 9.26}, {"member": "e⁻ + Sn(NMe2)3 → Sn(NMe2)2⁺ + NMe2 + 2 e⁻ (X = NMe2, dimethylamido)", "ωB97M-V": 7.9, "PBE0-D3(BJ)": 7.77, "r²SCAN-D4": 7.72, "B2GP-PLYP-D3(BJ)": 7.85}], "agreement": {"margin": 0.05, "all methods": {"on_each_member's_sign": {"agree": 6, "disagree": 0}, "on_each_pair's_order": {"agree": 13, "disagree": 0, "too_close_to_tell": 2}}, "PBE0-D3(BJ) against ωB97M-V": {"on_each_member's_sign": {"agree": 6, "disagree": 0}, "on_each_pair's_order": {"agree": 15, "disagree": 0}, "mean_difference": -0.13, "mean_absolute_difference_as_percent_of_the_mean_size": 1.6, "mean_absolute_difference_in_changes_between_members_as_percent_of_their_mean_size": 10.5}, "r²SCAN-D4 against ωB97M-V": {"on_each_member's_sign": {"agree": 6, "disagree": 0}, "on_each_pair's_order": {"agree": 15, "disagree": 0}, "mean_difference": -0.185, "mean_absolute_difference_as_percent_of_the_mean_size": 2.5, "mean_absolute_difference_in_changes_between_members_as_percent_of_their_mean_size": 26.0}, "B2GP-PLYP-D3(BJ) against ωB97M-V": {"on_each_member's_sign": {"agree": 6, "disagree": 0}, "on_each_pair's_order": {"agree": 13, "disagree": 0, "too_close_to_tell": 2}, "mean_difference": -0.128, "mean_absolute_difference_as_percent_of_the_mean_size": 1.6, "mean_absolute_difference_in_changes_between_members_as_percent_of_their_mean_size": 9.8}}}, {"quantity": "the threshold at 0 K of dissociative attachment, with the electron on what remains, in eV", "methods_and_checks": ["A threshold is the least energy that an electron has to bring for the parts at rest, with no barrier or resonance calculated, and a negative one means that the step gives out energy. Single points in PySCF, in a triple-zeta basis with diffuse functions (quadruple zeta for CCSD(T)), on ωB97X-D3(BJ) structures, with a shared spin–orbit shift and, unless the value is vertical, zero-point energy. A member may never have been made. Each ion has the lowest form that any start reached. Other isomers weren't searched for, and may lie lower. Thresholds of attachment aren't checked against measurements."], "members": [{"member": "e⁻ + SnH(NMe2)2 → Sn(NMe2)2⁻ + H (X = H)", "ωB97M-V": 0.71, "PBE0-D3(BJ)": 0.68, "r²SCAN-D4": 0.75, "B2GP-PLYP-D3(BJ)": 0.63, "CCSD(T)": 0.66}, {"member": "e⁻ + SnMe(NMe2)2 → Sn(NMe2)2⁻ + CH3 (X = Me)", "ωB97M-V": 0.5, "PBE0-D3(BJ)": 0.49, "r²SCAN-D4": 0.37, "B2GP-PLYP-D3(BJ)": 0.44}, {"member": "e⁻ + Sn(iPr)(NMe2)2 → Sn(NMe2)2⁻ + iPr (X = iPr, isopropyl)", "ωB97M-V": 0.19, "PBE0-D3(BJ)": 0.13, "r²SCAN-D4": 0.03, "B2GP-PLYP-D3(BJ)": 0.19}, {"member": "e⁻ + Sn(tBu)(NMe2)2 → Sn(NMe2)2⁻ + tBu (X = tBu, tert-butyl)", "ωB97M-V": 0.12, "PBE0-D3(BJ)": 0.03, "r²SCAN-D4": -0.08, "B2GP-PLYP-D3(BJ)": 0.14}, {"member": "e⁻ + SnCl(NMe2)2 → Sn(NMe2)2⁻ + Cl (X = Cl)", "ωB97M-V": 1.81, "PBE0-D3(BJ)": 1.9, "r²SCAN-D4": 2.0, "B2GP-PLYP-D3(BJ)": 1.81}, {"member": "e⁻ + Sn(NMe2)3 → Sn(NMe2)2⁻ + NMe2 (X = NMe2, dimethylamido)", "ωB97M-V": 0.32, "PBE0-D3(BJ)": 0.31, "r²SCAN-D4": 0.28, "B2GP-PLYP-D3(BJ)": 0.39}], "agreement": {"margin": 0.05, "all methods": {"on_each_member's_sign": {"agree": 4, "disagree": 1, "too_close_to_tell": 1}, "on_each_pair's_order": {"agree": 13, "disagree": 0, "too_close_to_tell": 2}}, "PBE0-D3(BJ) against ωB97M-V": {"on_each_member's_sign": {"agree": 5, "disagree": 0, "too_close_to_tell": 1}, "on_each_pair's_order": {"agree": 15, "disagree": 0}, "mean_difference": -0.0183, "mean_absolute_difference_as_percent_of_the_mean_size": 7.9, "mean_absolute_difference_in_changes_between_members_as_percent_of_their_mean_size": 10.5}, "r²SCAN-D4 against ωB97M-V": {"on_each_member's_sign": {"agree": 4, "disagree": 1, "too_close_to_tell": 1}, "on_each_pair's_order": {"agree": 15, "disagree": 0}, "mean_difference": -0.05, "mean_absolute_difference_as_percent_of_the_mean_size": 20.8, "mean_absolute_difference_in_changes_between_members_as_percent_of_their_mean_size": 25.9}, "B2GP-PLYP-D3(BJ) against ωB97M-V": {"on_each_member's_sign": {"agree": 6, "disagree": 0}, "on_each_pair's_order": {"agree": 13, "disagree": 0, "too_close_to_tell": 2}, "mean_difference": -0.00833, "mean_absolute_difference_as_percent_of_the_mean_size": 6.3, "mean_absolute_difference_in_changes_between_members_as_percent_of_their_mean_size": 9.7}}}]}